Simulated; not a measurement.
{"formula": "TiSe", "space_group": "Pnma", "property": "vacancy", "of": {"defect": "Se vacancy", "charge": 0}, "method": {"name": "r²SCAN supercell, relaxed in a fixed cell", "program": "dft", "known_error": "In 25 pure metals the vacancy's energy was 0.3 eV from the measured one on average and up to 1.1 eV off; no alloy or metallic compound was checked, and of magnetic compounds only two oxides, whose O vacancies were 0.3 and 0.9 eV too high."}, "notes": ["Those differ slightly, which adds to the error of any difference between the runs, and can by itself fail a check.", "The remaining notes are on the crystal's structure and ground state.", "A real form can lie above another if it is made at high pressure or temperature. DFT can also misrank two forms, as r²SCAN puts rutile above anatase, and hcp Co above bcc."], "caution": "The crystal's structure or ground state is in some doubt; see the notes after the results.", "structure": {"cell": {"a": 6.464, "b": 3.492, "c": 6.232}, "sites": [["Ti", "4c", 0.0057, 0.25, 0.192], ["Se", "4c", 0.217, 0.25, 0.5832]], "relaxed_in": "r²SCAN", "starting_structure": "a measured one from the Crystallography Open Database"}, "values": {"formation_energy_with_its_atom_put_in_its_element_eV": null, "element_as": null, "change_of_net_moment_muB": null}, "ground_state": {"method": "r²SCAN", "program": "dft", "energy_above_hull_meV_per_atom": 13, "magnetic_order": "antiferromagnetic"}, "notes_on_the_results": {"notes": ["Its energy isn't settled. It changes the moments of atoms over 5.0 Å away by up to 0.7 μB, so the supercell has left the crystal's magnetic state. In a supercell of 48 atoms that repeats every 9.6 Å, the calculation gave 4.18 eV for the vacancy, against trigonal Se (space group P3_121). The cell's net moment changed by 0.39 μB. A lone vacancy's energy in this crystal may be very different, so nothing here counts as a value. A learned potential (PET-OMat) gave DFT its first guess.", "The remaining notes are on the crystal's structure and ground state.", "The crystal lies 13 meV per atom above another structure of this formula, one built by analogy with a form of TiS, in space group P-6m2.", "DFT often gives a metal weak moments that the real one lacks, so this one's may not be real."]}, "run_times": {"this_property": ["The learned potential PET-OMat, relaxations of a supercell with a vacancy (47 atoms, 1 defect position): 36 s on 16 vCPUs (AMD EPYC).", "r²SCAN relaxation in a fixed cell, with its SCF unconverged (47 atoms, 24 k-points, spin-polarised): 22 min on 16 vCPUs (AMD EPYC).", "r²SCAN relaxation in a fixed cell (47 atoms, 24 k-points, spin-polarised, 5 steps): 91 min on 32 vCPUs (AMD EPYC).", "r²SCAN relaxation in a fixed cell (48 atoms, 24 k-points, spin-polarised, 4 steps): 52 min on 16 vCPUs (AMD EPYC).", "r²SCAN single point (8 atoms, 1,050 k-points, spin-polarised): 43 s on 16 vCPUs (AMD EPYC).", "r²SCAN single point (8 atoms, 144 k-points, spin-polarised): 21 s on 4 vCPUs (AMD EPYC).", "r²SCAN single point (47 atoms, 175 k-points, spin-polarised): 13 min on 32 vCPUs (AMD EPYC).", "r²SCAN single point, with its SCF unconverged (47 atoms, 24 k-points, spin-polarised): 18 min on 16 vCPUs (AMD EPYC).", "r²SCAN single point (47 atoms, 24 k-points, spin-polarised): 26 min on 32 vCPUs (AMD EPYC).", "Together these used 95 vCPU-hours.", "Its runs, timed or not, include those on the perfect crystal, but not any shared ones behind its element's energy."]}}